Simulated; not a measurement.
{"formula": "Rb5Ce2Cl12", "space_group": "C2/m", "property": "orbital make-up of the electronic states", "method": {"name": "r²SCAN+U (U = 1 eV on Ce), with Löwdin's projections of the states", "program": "dft", "known_error": "We haven't tested it with a U on an f shell, and without a U another choice of orbitals often changes a share by 10 to 60% of itself, and typically moves a centre by 0.1 eV, or by 0.3 for an early metal's d and 0.7 for a metal's p."}, "notes": ["The DFT code projects the states on free atoms' orbitals, made orthogonal by Löwdin's method, and our own script averages over energy, so counts and shares are approximate.", "A shell's centre is the mean energy of the middle 80% of its filled states, over all its element's atoms, and its marks are the means around their 10% and 90% points. Its count includes its share of the bonds, so a formally empty shell has one too.", "Energies are from the Fermi level, and states are counted down to −12 eV, or −17 for Rb 4p, Ce 5d and Cl 3p. A shell may have gaps between its marks, so its centre is a mean and needn't be a level. Weight in a distant band can pull a mark far out, and the centre too.", "The U lowers the filled states of the shell that it acts on and raises the empty ones, so these figures depend on its size.", "Densities of states are of both spins, and are converged to about 5%, except beside narrow peaks and in dips. Those at the Fermi level are averaged over about 0.1 eV, so beside a steep edge they take in its tail.", "The empty d shell of Rb isn't projected on, though those of Ca, Sr and Ba are. So the other atoms' figures take in part of that weight, and can read up to about a fifth higher than they would beside one of those three.", "Most metals' empty p shells aren't projected on, so their neighbours' counts and shares take in part of that weight.", "The d shell of Ce is wide enough to take in part of the neighbours' states, so its weight in the filled states and at the Fermi level can be too high.", "These states are calculated without spin–orbit coupling, which would split Ce 4f and Rb 4p.", "The remaining notes are on the crystal's structure and ground state.", "r²SCAN+U can choose the wrong magnetic order, or give one to a crystal that really has none."], "caution": "The crystal's structure or ground state is in some doubt; see the notes after the results.", "structure": {"cell": {"a": 15.877, "b": 10.019, "c": 8.098, "beta": 102.24}, "sites": [["Rb", "2a", 0, 0, 0], ["Rb", "4i", 0.2485, 0, 0.4967], ["Rb", "4i", 0.363, 0, 0.9827], ["Ce", "4h", 0, 0.2487, 0.5], ["Cl", "4i", 0.0767, 0, 0.6582], ["Cl", "4i", 0.465, 0, 0.6694], ["Cl", "8j", 0.1043, 0.2013, 0.2749], ["Cl", "8j", 0.1527, 0.3022, 0.7177]], "relaxed_in": "r²SCAN+U (U = 1 eV on Ce)", "starting_structure": "a calculated one from the Alexandria database"}, "values": {"filled_shells": {"Rb 4p": {"electrons_per_atom": 6.0, "centre_eV": -9.73, "lower_mark_eV": -10.2, "upper_mark_eV": -9.4}, "Ce 5d": {"electrons_per_atom": 1.8, "centre_eV": null, "lower_mark_eV": null, "upper_mark_eV": -1.8}, "Ce 4f": {"electrons_per_atom": 1.0, "centre_eV": -0.8, "lower_mark_eV": -2.2, "upper_mark_eV": 0.0}, "Cl 3p": {"electrons_per_atom": 5.5, "centre_eV": -2.02, "lower_mark_eV": -3.1, "upper_mark_eV": -1.1}}, "states_at_the_fermi_level_per_eV_per_atom": 0.58, "mean_states_per_eV_per_atom_in_ranges_from_the_fermi_level": {"−1.5 to 0 eV": 0.71, "−0.3 to 0 eV": 0.18, "0 to 0.3 eV": 0.18, "0 to 1.5 eV": 0.25}, "shares_at_the_fermi_level_percent": {"Ce 4f": 96, "Cl 3p": 4}, "states_at_the_fermi_level_per_eV_per_atom_of_its_element": {"Ce 5d": 0.002, "Ce 4f": 5.33, "Cl 3p": 0.033}}, "ground_state": {"method": "r²SCAN+U", "program": "dft", "energy_above_hull_meV_per_atom": 58, "magnetic_order": "ferromagnetic", "kind_of_order_is_decided_in_this_method": false}, "notes_on_the_results": {"notes": ["Part of Ce 5d lies far down, among the s bands, which pull its lower mark down to −14.2 eV, and can pull its centre too, which comes out at −4.35 eV, so neither is given as a value.", "Within 1.5 eV of the Fermi level the density of states, per eV and atom and averaged over about 0.1 eV, is highest (2.07) at −1.40 eV. It stays above half of that from −2.23 to −0.98 eV, which reaches beyond those 1.5 eV. Unaveraged, it is under 0.002, as in a gap or a very light band, from about +0.03 to +1.12 eV.", "The remaining notes are on the crystal's structure and ground state.", "The magnetic order is undecided, since the lowest states are too close to rank with confidence.", "The electrons with a U may settle in several states, and this is the lowest that a search found in this cell.", "The crystal comes out as a metal with its U, which suits insulators: a U favours moments, and an order of charges or orbitals that would open a gap can be missed."]}, "run_times": {"this_property": ["r²SCAN+U single point with density of states (19 atoms, 5×5×5 k-mesh, 576-point k-mesh for the density of states, spin-polarised): 14 min on 16 vCPUs (Intel Xeon)."]}}